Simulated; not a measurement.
{"formula": "K3Sr2RuO6", "space_group": "C2/m", "property": "altermagnetism and spin splitting", "method": {"name": "r²SCAN", "program": "dft", "known_error": "Its classing of a given order agreed with a second analysis for all 137 antiferromagnets in our tests, so it is as sure as the calculated order and structure."}, "notes": ["These values belong to the calculated collinear order, which may well not be the real one, and another order would have others.", "The remaining notes are on the crystal's structure and ground state.", "r²SCAN can choose the wrong magnetic order, or give one to a crystal that really has none."], "caution": "The crystal's structure or ground state is in some doubt; see the notes after the results.", "values": {"is_altermagnet": false, "largest_spin_moment_within_a_sphere_μB": 1.67}, "structure": {"cell": {"a": 6.044, "b": 10.469, "c": 6.413, "beta": 108.45}, "sites": [["K", "2a", 0, 0, 0], ["K", "4g", 0, 0.3376, 0], ["Sr", "4h", 0, 0.167, 0.5], ["Ru", "2d", 0, 0.5, 0.5], ["O", "4i", 0.2881, 0, 0.6866], ["O", "8j", 0.2001, 0.3629, 0.6887]], "relaxed_in": "r²SCAN", "starting_structure": "a calculated one from the Alexandria database"}, "ground_state": {"method": "r²SCAN", "program": "dft", "energy_above_hull_meV_per_atom": 0, "magnetic_order": "antiferromagnetic"}, "notes_on_the_results": {"notes": ["In the calculated order, spins are opposed in 2/3 of the Ru–Ru pairs at 6.04 Å and in all at 6.41 Å. The real crystal's pattern can be another.", "It isn't an altermagnet, since a translation takes one spin's atoms to the other's, which makes the two spins' bands the same at every k-point. None of the orders that were searched is one.", "The remaining notes are on the crystal's structure and ground state.", "Without a U, the gap in r²SCAN of a compound with moments on an open d shell can be several times too narrow.", "The ground state leaves out spin–orbit coupling, which is strong on Ru, and can change or remove the moments, and with them the order and any gap."]}}